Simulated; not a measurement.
{"formula": "LiMg2ScSe4", "space_group": "P2/m", "property": "relaxed structure and formation energy", "method": {"name": "r²SCAN", "program": "dft", "known_error": "On compounds other than oxides and halides in our tests, it missed measured formation enthalpies by 0.06 eV per atom and volumes by 1.6% on average. Its competing phases and elements may have used any of our builds. Put on one zero, their energies agreed within 0.13 meV per atom in nine of ten, but about one magnetic run in fifty ended in another state."}, "notes": ["A learned potential took the relaxation's first steps, and DFT finished it. No distortion of lower symmetry was looked for, except any that an order of spins or orbitals brings, so the crystal may be unstable against one.", "The hull is built from a list of measured and predicted phases of these elements, in the same method. Most of those were relaxed by a learned potential and then loosely by DFT, which in a few left the potential's cell as it was.", "In our tests the cohesive energies of 22 transition metals missed by 0.4 eV per atom on average, and a compound carries its elements' errors in proportion.", "A label such as Mg1 counts that element's sites, in the structure's order.", "Our list of phases has no other structure of this formula, so none was compared.", "The gap in r²SCAN is typically 20 to 30% too narrow, by our tests."], "structure": {"cell": {"a": 6.647, "b": 3.882, "c": 6.667, "beta": 108.44}, "sites": [["Li", "1a", 0, 0, 0], ["Mg", "1e", 0.5, 0.5, 0], ["Mg", "1g", 0.5, 0, 0.5], ["Sc", "1f", 0, 0.5, 0.5], ["Se", "2m", 0.2455, 0, 0.7486], ["Se", "2n", 0.255, 0.5, 0.2565]], "relaxed_in": "r²SCAN", "before_relaxation": {"source": "a calculated one from the Alexandria database", "space_group": "P2/m", "cell": {"a": 6.678, "b": 3.903, "c": 6.7, "beta": 108.44}, "sites": [["Li", "1a", 0, 0, 0], ["Mg", "1e", 0.5, 0.5, 0], ["Mg", "1g", 0.5, 0, 0.5], ["Sc", "1f", 0, 0.5, 0.5], ["Se", "2m", 0.2448, 0, 0.7489], ["Se", "2n", 0.2543, 0.5, 0.2557]]}}, "values": {"formation_energy_eV_per_atom": -1.61, "energy_above_hull_meV_per_atom": 42, "cohesive_energy_eV_per_atom": 4.0, "band_gap_eV": 1.38, "gap_is_direct": true, "least_direct_gap_eV": 1.38, "density_g_per_cm3": 4.24, "volume_Å3_per_atom": 20.4, "magnetic_order": "none", "dimensions_of_bonding": 3, "is_polar": false, "nearest_neighbours_Å": {"Li–Se": 2.68, "Sc–Se": 2.69, "Mg–Se": 2.71}, "neighbours": {"Li": "6 Se (2 at 2.68 and 4 at 2.78 Å) [LiSe₆ octahedron]", "Mg1": "6 Se (2 at 2.71 and 4 at 2.76 Å) [MgSe₆ octahedron]", "Mg2": "6 Se at 2.72 Å [MgSe₆ octahedron]", "Sc": "6 Se (2 at 2.69 and 4 at 2.73 Å) [ScSe₆ octahedron]", "Se1": "1 Li at 2.68 Å, 3 Mg (1 at 2.72 and 2 at 2.76 Å) and 2 Sc at 2.73 Å", "Se2": "1 Sc at 2.69 Å, 3 Mg (1 at 2.71 and 2 at 2.72 Å) and 2 Li at 2.78 Å"}, "shortest_distances_of_other_pairs_Å": {"Li–Mg": 3.85, "Mg–Sc": 3.85, "Li–Sc": 3.86, "Mg–Mg": 3.86, "Li–Li": 3.88, "Sc–Sc": 3.88}, "lowest_mixture_of_other_formulas": [{"formula": "MgSe", "space_group": "P6_3mc", "share_of_atoms": 0.5, "formation_energy_eV_per_atom": -1.473, "structure_is_from": "the Materials Project"}, {"formula": "LiScSe2", "space_group": "R-3m", "share_of_atoms": 0.5, "formation_energy_eV_per_atom": -1.831, "structure_is_by_analogy": true}], "energy_above_that_mixture_meV_per_atom": 42}, "notes_on_the_results": {"notes": ["Through its 6 Se, Li shares edges with 2 Li, 6 Mg and 4 Sc, and corners with 6 Mg. Through its 6 Se, Mg1 shares edges with 4 Li, 6 Mg and 2 Sc, and corners with 6 Sc. Through its 6 Se, Mg2 shares edges with 2 Li, 6 Mg and 4 Sc, and corners with 6 Li. Through its 6 Se, Sc shares edges with 4 Li, 6 Mg and 2 Sc, and corners with 6 Mg.", "The formation energy is relative to bcc Li, hcp Mg, hcp Sc (ferromagnetic in r²SCAN, unlike the real metal; the moments lower that metal by about 40 meV per Sc atom) and trigonal Se.", "The MgSe in the mixture lies 11 meV per atom below a measured form, which is in space group Fm-3m (COD 9008673).", "No moments survive from a start with parallel spins.", "The band gap is direct, at Γ."]}, "run_times": {"relaxation_and_ground_state": ["The learned potential PET-MAD, first guess at the structure, which DFT may not use (8 atoms): 11 s on 4 vCPUs (Intel Xeon).", "r²SCAN single point, 2 runs (8 atoms): 11 s (54 k-points, spin-polarised) and 19 s (240 k-points) on 4 vCPUs (Intel Xeon).", "r²SCAN relaxation (8 atoms, 54 k-points, 4 steps): 10 s on 4 vCPUs (Intel Xeon).", "r²SCAN single point with band energies, 2 runs (8 atoms, 54 k-points): 10 s (bands at 16 k-points) and 22 s (bands at 121 k-points) on 4 vCPUs (Intel Xeon).", "Together these used 5.5 vCPU-minutes."]}}